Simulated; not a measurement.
{"formula": "In2SeS2", "space_group": "P-3m1", "property": "effective masses", "method": {"name": "r²SCAN+rVV10 without spin–orbit coupling or phonons, as the bare bands' conductivity masses, averaged over each edge's carriers at 300 K", "program": "The DFT code and BoltzTraP2 26.3.1", "known_error": "In our tests against HSE06 with spin–orbit coupling, r²SCAN's mean masses were 8% off for the electrons of 12 semiconductors and 13% off for the holes of nine, which were mostly too light."}, "notes": ["A carrier's mass is the harmonic mean over directions.", "The distance to the next band is the least at one k-point, among the states within 0.1 eV of the edge.", "Coordinates of k are in the reciprocal axes of the conventional cell."], "caution": "The crystal's structure or ground state is in some doubt; see the notes after the results.", "values": {"electron_mass_mₑ": 0.26, "electron_masses_by_direction_mₑ": {"in the ab plane": 0.23, "along c": 0.38}, "electron_density_of_states_mass_mₑ": 0.61, "effective_density_of_conduction_states_at_300_K_per_cm3": 1.2e+19, "conduction_bottom_at": "M", "distance_to_the_next_conduction_band_eV": 2.87, "hole_mass_mₑ": 0.84, "hole_masses_by_direction_mₑ": {"in the ab plane": 1.6, "along c": 0.43}, "hole_density_of_states_mass_mₑ": 4.6, "effective_density_of_valence_states_at_300_K_per_cm3": 2.5e+20, "valence_top_at": "near k = (0.12, 0.12, 0)", "distance_to_the_next_valence_band_eV": 0.07}, "structure": {"cell": {"a": 3.854, "c": 9.186}, "sites": [["In", "2d", "1/3", "2/3", 0.2049], ["Se", "1a", 0, 0, 0], ["S", "2d", "1/3", "2/3", 0.6649]], "relaxed_in": "r²SCAN+rVV10", "starting_structure": "a calculated one from the Alexandria database"}, "ground_state": {"method": "r²SCAN+rVV10", "program": "dft", "energy_above_hull_meV_per_atom": 35, "magnetic_order": "none"}, "notes_on_the_results": {"notes": ["The remaining notes are on the crystal's structure and ground state.", "The crystal's relaxation moved far from the starting structure.", "The crystal's relaxation began in space group C2/m with 10 atoms in the primitive cell, and ended within 0.03 Å of the higher symmetry of space group P-3m1.", "At its size, the gap in r²SCAN+rVV10 is typically 20 to 40% too narrow, by our tests, and can be under half the real one."]}, "run_times": {"this_property": ["r²SCAN+rVV10 single point with band energies, 2 runs (5 atoms, 243 k-points): 5 s (bands at 1 k-point) and 7 s (bands at 60 k-points) on 4 vCPUs (AMD EPYC).", "r²SCAN+rVV10 single point with band energies, 4 runs (5 atoms, 243 k-points): from 6 s (bands at 288 k-points) to 8 s (bands at 320 k-points) on 16 vCPUs (AMD EPYC), summing to 29 s.", "BoltzTraP2, band interpolation and Boltzmann transport (5 atoms, 4 bands, 562 irreducible k-points): 10 s on 4 vCPUs (AMD EPYC).", "Together these used 9.2 vCPU-minutes."]}}